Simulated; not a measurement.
{"formula": "AgGaCr2O8", "space_group": "P-3", "property": "spin–orbit splittings at the band edges", "method": {"name": "r²SCAN with spin–orbit coupling", "program": "dft", "known_error": "In our tests on 11 semiconductors with no atom heavier than tellurium, r²SCAN's split-off energies were typically 5% under the measured ones (in Carrier and Wei, arXiv:cond-mat/0403409), while its gaps are usually too narrow, and its spin splittings have had only one test against measurement (Sakano et al., arXiv:1205.3005)."}, "notes": ["The bands, and so the gap, were made self-consistent with spin–orbit coupling, with no atom moved.", "The crystal has an inversion, which with time reversal keeps every level twofold, so no band's spins are split.", "Coordinates of k are in the reciprocal axes of the conventional cell.", "The remaining notes are on the crystal's structure and ground state.", "The gap in r²SCAN is typically 20 to 30% too narrow, by our tests."], "structure": {"cell": {"a": 5.405, "c": 6.358}, "sites": [["Ag", "1a", 0, 0, 0], ["Ga", "1b", 0, 0, 0.5], ["Cr", "2d", "1/3", "2/3", 0.2324], ["O", "2d", "1/3", "2/3", 0.9832], ["O", "6g", 0.1434, 0.33, 0.3134]], "relaxed_in": "r²SCAN", "starting_structure": "a calculated one from the Alexandria database"}, "values": {"r²SCAN_gap_without_the_coupling_eV": 1.91, "r²SCAN_gap_with_the_coupling_eV": 1.85, "valence_top_at": "Γ", "conduction_bottom_at": "near k = (0.42, −0.4, 0.4)", "valence_spin_splitting_meV": 0, "valence_spin_splitting_coefficient_α_eV_Å": 0, "conduction_spin_splitting_meV": 0, "conduction_spin_splitting_coefficient_α_eV_Å": 0}, "ground_state": {"method": "r²SCAN", "program": "dft", "energy_above_hull_meV_per_atom": 22, "magnetic_order": "none"}, "notes_on_the_results": {"notes": ["Without the coupling, neither edge is a threefold level that lies clear of the other bands, so no split-off energy is given."]}, "run_times": {"this_property": ["r²SCAN+SOC single point with band energies (12 atoms, 72 k-points, with a search for the band edges over many further k-points): 11 s on 16 vCPUs (AMD EPYC)."]}}